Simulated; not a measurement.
{"formula": "HfGa3", "space_group": "I4/mmm", "property": "orbital make-up of the electronic states", "method": {"name": "r²SCAN, with Löwdin's projections of the states", "program": "our DFT code", "known_error": "In our tests on 61 crystals, our DFT code and VASP agreed within 0.05 eV on a centre and 1 point on a share nine times in ten, but another choice of orbitals often changes a share by 10 to 60% of itself, and typically moves a centre by 0.1 eV, or by 0.3 for an early metal's d and 0.7 for a metal's p."}, "notes": ["Our DFT code projects the states on free atoms' orbitals, made orthogonal by Löwdin's method, and our own script averages over energy, so counts and shares are approximate.", "A shell's centre is the mean energy of the middle 80% of its filled states, over all its element's atoms, and its marks are the means around their 10% and 90% points. Its count includes its share of the bonds, so a formally empty shell has one too.", "Energies are from the Fermi level, and states are counted down to −17 eV. A shell may have gaps between its marks, so its centre is a mean and needn't be a level. Weight in a distant band can pull a mark far out, and the centre too.", "Densities of states are of both spins, and are converged to about 5%, except beside narrow peaks and in dips. Those at the Fermi level are averaged over about 0.1 eV, so beside a steep edge they take in its tail.", "The rest of the states lies in shells that aren't named, such as most elements' outer s, or in no orbital, as between the atoms. Most metals' empty p shells aren't projected on, so their neighbours' counts and shares take in part of that weight.", "These states are calculated without spin–orbit coupling, which would split Hf 5d.", "The remaining notes are on the crystal's structure and ground state.", "A crystal with this formula and space group has been made, but this one began from another, predicted structure, and needn't have the same arrangement of atoms."], "structure": {"cell": {"a": 3.926, "c": 17.338}, "sites": [["Hf", "4e", 0, 0, 0.1191], ["Ga", "4c", 0, 0.5, 0], ["Ga", "4d", 0, 0.5, 0.25], ["Ga", "4e", 0, 0, 0.3771]], "relaxed_in": "r²SCAN", "starting_structure": "a calculated one from the Alexandria database"}, "values": {"filled_shells": {"Hf 5d": {"electrons_per_atom": 3.4, "centre_eV": -2.92, "lower_mark_eV": -7.2, "upper_mark_eV": -0.7}, "Ga 4s": {"electrons_per_atom": 1.0, "centre_eV": -6.81, "lower_mark_eV": -10.6, "upper_mark_eV": -2.5}, "Ga 4p": {"electrons_per_atom": 2.0, "centre_eV": -4.24, "lower_mark_eV": -9.2, "upper_mark_eV": -1.3}}, "states_at_the_fermi_level_per_eV_per_atom": 0.23, "mean_states_per_eV_per_atom_in_ranges_from_the_fermi_level": {"−1.5 to 0 eV": 0.3, "−0.3 to 0 eV": 0.21, "0 to 0.3 eV": 0.23, "0 to 1.5 eV": 0.37}, "shares_at_the_fermi_level_percent": {"Hf 5d": 47, "Ga 4p": 35, "Ga 4s": 14, "the rest": 4}, "states_at_the_fermi_level_per_eV_per_atom_of_its_element": {"Hf 5d": 0.42, "Ga 4s": 0.042, "Ga 4p": 0.11}}, "ground_state": {"method": "r²SCAN", "program": "our DFT code", "energy_above_hull_meV_per_atom": 0, "magnetic_order": "none"}, "notes_on_the_results": {"notes": ["Within 1.5 eV of the Fermi level the density of states, per eV and atom and averaged over about 0.1 eV, is highest (0.53) at +0.95 eV. Within 1.5 eV of the Fermi level it is lowest (0.19) at −0.30 eV."]}, "run_times": {"this_property": ["Our DFT code, r²SCAN single point with density of states (8 atoms, 9×9×9 k-mesh, 17×17×17 k-mesh for the density of states): 36 s on 16 vCPUs (Intel Xeon)."]}}